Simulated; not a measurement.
{"formula": "HgAl2Se4", "space_group": "I-4", "property": "point defect", "of": {"defect": "Mn on Al's site", "site": ["Al", "2c", 0, 0.5, 0.25]}, "method": {"name": "HSE06 supercell at one k-point, with the atoms held where r²SCAN left them after a search in PBEsol, and corrected for its size", "program": "VASP 6.6.1, with our DFT code for the band gap and the permittivities, and pydefect 0.10.1 for the correction", "known_error": "Twelve levels of V to Ni in five semiconductors, none an oxide or halide, lay 0.2 eV too near the valence band on average and up to 0.75."}, "notes": ["Where Mn has a partly filled d or f shell, its levels are less sure, since its structures and spins come from semilocal functionals, and a hybrid too can misplace such a shell.", "Only the nearest neighbours are listed, so longer bonds may be left out.", "The remaining notes are on the crystal's structure and ground state.", "The gap in r²SCAN is typically 20 to 30% too narrow, by our tests.", "With spin–orbit coupling a gap in r²SCAN is usually too narrow, so it needn't be nearer the real one than the gap without."], "caution": "Some of these results are doubtful; see the notes after them.", "values": {"host_band_gap_eV": 2.41, "stable_charges": [1, 0, -1], "transition_levels": [{"charges": "+1/0", "above_valence_band_eV": 0.25, "below_conduction_band_eV": 2.16}, {"charges": "0/-1", "above_valence_band_eV": 0.61, "below_conduction_band_eV": 1.8}]}, "structure": {"cell": {"a": 5.811, "c": 10.819}, "sites": [["Hg", "2a", 0, 0, 0], ["Al", "2b", 0, 0, 0.5], ["Al", "2c", 0, 0.5, 0.25], ["Se", "8g", 0.2279, 0.2307, 0.6377]], "relaxed_in": "r²SCAN", "starting_structure": "a measured one from the Crystallography Open Database"}, "ground_state": {"method": "r²SCAN", "program": "our DFT code", "energy_above_hull_meV_per_atom": 0, "magnetic_order": "none"}, "notes_on_the_results": {"notes": ["Charges from +4 to −2 were calculated, in a supercell of 56 atoms whose images lie 11.6 Å apart. There, at one mean-value k-point, away from Γ, VASP relaxed 41 defect structures with PBEsol, and then, with r²SCAN, the best at each charge that the defect held. A relaxation stops, often at its first step in the second functional, once it is predicted to gain under 4 meV more in the first or 8 meV in the second, and that gain is counted. One that runs out of steps may have up to 50 meV left. The size correction (after Kumagai and Oba) uses a static permittivity of 10.0 to 11.5 by axis. Of two sites it is on the one that is lowest at a charge of +4, by 0.02 eV in PBEsol. Its other charges were started only there, and on another site its levels may differ.", "VASP then ran HSE06 on six of the defect's structures and on the perfect cell, with the atoms held. Those are the states that were stable in r²SCAN or might become so, with any other spin that lay lowest in PBEsol but that neither of the two could hold, and the hybrid hasn't tested any other charge. The valence-band top is the perfect cell's highest level, moved by r²SCAN's step from its k-point to the true top, and the gap of 2.4 eV is HSE06's by our DFT code. These values leave out spin–orbit coupling, which narrows the ground state's gap by 0.12 eV.", "As the Fermi level rises through the gap, the defect's charge goes from +1 to 0, then −1. (+1/0) lies 0.25 eV above the valence-band top and 2.16 eV below the conduction-band bottom. (0/−1) lies 0.61 eV above the valence-band top and 1.80 eV below the conduction-band bottom.", "Counting from the valence-band top, the study from r²SCAN's energies, in the same gap, has (+2/+1) at 0.26 eV; (+1/0) at 0.56 eV; (0/−1) at 0.95 eV.", "At a charge of +1, with three unpaired electrons and 81% of the atoms' spin on one Mn, it has 4 Se at 2.37 Å, where Al had 4 Se at 2.40 Å. At a charge of 0, with four unpaired electrons and 91% of the atoms' spin on one Mn, it has 4 Se at 2.46 Å, where Al had 4 Se at 2.40 Å. At a charge of −1, with five unpaired electrons and 98% of the atoms' spin on one Mn, it has 4 Se at 2.53 Å, where Al had 4 Se at 2.40 Å.", "In HSE06 some of the charge is in a band at a charge of +4 and −2, so those are left out.", "HSE06 often makes so wide a gap too narrow, by a few tenths of an eV or, in the widest, by over 2 eV, so levels may lie further from one edge or both than is given, and one just inside the true gap may be missed.", "The remaining notes are on the crystal's structure and ground state.", "Learned potentials relaxed some other structures of this formula and put them higher, and DFT didn't calculate them, so one may still be lower."]}, "run_times": {"this_property": ["Our DFT code, r²SCAN single point (7 atoms, 4×4×4 k-mesh): 8 s on 4 vCPUs (Intel Xeon).", "Our DFT code, HSE06 single point with band energies (7 atoms, 4×4×4 k-mesh, bands at 1 k-point): 36 s on 16 vCPUs (Intel Xeon).", "Our DFT code, r²SCAN single point with band energies (7 atoms, 5×5×5 k-mesh, bands at 4 k-points): 9 s on 4 vCPUs (Intel Xeon).", "Our DFT code, r²SCAN DFPT Γ-point phonons, permittivity and Born charges with their ground state (7 atoms, 75 k-points, 7×7×7 k-mesh for the density and further k-points of its own for the field's response): 49 s on 16 vCPUs (AMD EPYC).", "pydefect, finite-size charge corrections, 47 runs: 2 to 3 s each on 4 vCPUs, summing to 1.8 min.", "Its runs, timed or not, include those on the perfect crystal, and the semilocal search for the defect's structures."]}}